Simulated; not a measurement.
{"formula": "AuSbSe", "space_group": "C2/c", "property": "relaxed structure and formation energy", "method": {"name": "r²SCAN+rVV10", "program": "dft", "known_error": "On compounds with a large volume per atom in our tests, it missed measured formation enthalpies by 0.06 eV per atom and volumes by 1.7% on average. Its competing phases and elements may have used any of our builds. Put on one zero, their energies agreed within 0.13 meV per atom in nine of ten, but about one magnetic run in fifty ended in another state."}, "notes": ["A learned potential took the relaxation's first steps, and DFT finished it. No distortion of lower symmetry was looked for, except any that an order of spins or orbitals brings, so the crystal may be unstable against one.", "The values with spin–orbit coupling rest on a further run, with no atom moved. All the others leave it out.", "The hull is built from a list of measured and predicted phases of these elements, in the same method. Most of those were relaxed by a learned potential and then loosely by DFT, which in a few left the potential's cell as it was.", "In our tests the cohesive energies of 22 transition metals missed by 0.4 eV per atom on average, and a compound carries its elements' errors in proportion.", "The formation energy is relative to fcc Au, rhombohedral Sb and trigonal Se.", "Without spin–orbit coupling, a narrow gap in r²SCAN+rVV10 of a compound of Sb, Te, Hg or Tl can be too wide as well as too narrow."], "caution": "Some of these results are doubtful; see the notes after them.", "values": {"formation_energy_eV_per_atom": -0.169, "energy_above_hull_meV_per_atom": 1, "cohesive_energy_eV_per_atom": 3.27, "band_gap_eV": 0.2, "gap_is_direct": false, "least_direct_gap_eV": 0.58, "density_g_per_cm3": 8.97, "volume_Å3_per_atom": 24.53, "magnetic_order": "none", "formation_energy_with_spin_orbit_eV_per_atom": -0.167, "band_gap_with_spin_orbit_eV": 0.19, "least_direct_gap_with_spin_orbit_eV": 0.56, "dimensions_of_bonding": 3, "is_polar": false, "nearest_neighbours_Å": {"Au–Se": 2.59, "Sb–Se": 2.62}, "neighbours": {"Au": "3 Se (1 at 2.59, 1 at 2.64 and 1 at 3.21 Å) and 3 Sb (1 at 2.68, 1 at 2.69 and 1 at 3.14 Å)", "Sb": "1 Se at 2.62 Å and 3 Au (1 at 2.68, 1 at 2.69 and 1 at 3.14 Å) [1 more Se at 3.58 Å]", "Se": "3 Au (1 at 2.59, 1 at 2.64 and 1 at 3.21 Å) and 1 Sb at 2.62 Å [SeAu₂Sb trigonal pyramid]"}, "shortest_distances_of_other_pairs_Å": {"Sb–Sb": 3.3}, "lowest_mixture_of_other_formulas": [{"formula": "Sb2Se3", "space_group": "Pnma", "share_of_atoms": 0.556, "formation_energy_eV_per_atom": -0.289, "structure_is_from": "the Materials Project"}, {"formula": "Au", "share_of_atoms": 0.278}, {"formula": "AuSb2", "space_group": "Pa-3", "share_of_atoms": 0.167, "formation_energy_eV_per_atom": -0.055, "structure_is_from": "the Materials Project"}], "energy_above_that_mixture_meV_per_atom": 1}, "structure": {"cell": {"a": 11.485, "b": 4.456, "c": 11.889, "beta": 104.67}, "sites": [["Au", "8f", 0.1322, 0.2176, 0.1316], ["Sb", "8f", 0.0358, 0.2174, 0.9016], ["Se", "8f", 0.2008, 0.1337, 0.3546]], "relaxed_in": "r²SCAN+rVV10", "before_relaxation": {"source": "a guess, made by putting other elements into another crystal's structure, and relaxing or resizing it with learned potentials", "space_group": "C2/c", "cell": {"a": 11.599, "b": 4.558, "c": 12.023, "beta": 105.09}, "sites": [["Au", "8f", 0.1312, 0.2016, 0.1314], ["Sb", "8f", 0.0381, 0.2139, 0.903], ["Se", "8f", 0.2048, 0.1146, 0.353]]}}, "notes_on_the_results": {"notes": ["With a gap as narrow as this crystal's, r²SCAN+rVV10 can put the wrong valley lowest, as it does in Ge.", "Through its 3 Se, Au shares edges with 2 Au, and corners with 2 Au (Au–Se–Au 99°). That count leaves out Sb.", "Learned potentials relaxed some other structures of this formula and put them higher, and DFT didn't calculate them, so one may still be lower.", "No moments survive from a start with parallel spins.", "The band gap is indirect, from a point near k = (0, 0.04, 0) to a point near k = (1, 0.36, 0). The least direct gap lies at a point near k = (0.19, 0, −0.12). Here k is in the reciprocal axes of the conventional cell."]}, "run_times": {"relaxation_and_ground_state": ["The learned potential PET-MAD, first guess at the structure, which DFT may not use (12 atoms): 13 s on 4 vCPUs (Intel Xeon).", "r²SCAN+rVV10 single point, 4 runs (12 atoms): from 15 s (48 k-points, light settings) to 22 s (36 k-points, spin-polarised) on 4 vCPUs (AMD EPYC), summing to 71 s.", "r²SCAN+rVV10 single point, 2 runs (12 atoms): 11 s (150 k-points) and 12 s (192 k-points) on 16 vCPUs (AMD EPYC).", "r²SCAN+rVV10 relaxation (12 atoms, 80 k-points, 9 steps): 19 s on 16 vCPUs (AMD EPYC).", "r²SCAN+rVV10 single point with band energies, 5 runs (12 atoms, 96 k-points): from 8 s (bands at 11 k-points) to 15 s (bands at 113 k-points) on 16 vCPUs (AMD EPYC), summing to 55 s.", "r²SCAN+rVV10+SOC single point with band energies (12 atoms, 48 k-points, bands at 14 k-points): 22 s on 16 vCPUs (AMD EPYC).", "Together these used 37 vCPU-minutes."]}}